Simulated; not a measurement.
{"formula": "Rh2Ge", "space_group": "Pnma", "property": "barrier to an atom's migration", "of": {"atom": "Rh", "mechanism": "interstitial", "path": "the easiest that leads in all three directions"}, "method": {"name": "r²SCAN in a supercell, on paths from nudged elastic bands in the learned potential PET-MAD", "program": "The DFT code, with UPET 0.3.1 and ASE 3.30 for the paths", "known_error": ""}, "notes": ["The barrier is the least energy, above the lowest form of one isolated interstitial, at which the hops that were found join into one network in three directions. The energy to make the interstitial, its binding to other defects, and zero-point motion are left out.", "The supercell has 48 atoms and repeats every 9.4 Å, with the crystal's lattice held. The interstitial is neutral, since the crystal is a metal.", "The potential's own figures and the hops' lengths come from structures that the learned potential PET-MAD relaxed and DFT didn't. The potential was trained on r²SCAN.", "Within one search, any second potential only recalculates the energies, with no atom moved, and its figures aren't given here.", "An element's sites are numbered in the order in which the structure lists them.", "The search follows a limited number of forms and hops, and can miss a lower path.", "Fixed settings of the search for hops, unless a run says otherwise: BFGS relaxes the defect's forms to 0.015 eV/Å or for 150 steps, whichever comes first. Each hop is first relaxed halfway along, in up to 5 of the roomiest ways past the atoms in between. Only hops that may bear on a barrier, and a few more, get a band, by one of those ways. Another way gets one only if its middle lies below that band's top, so a lower way can be missed. A band starts with 5 to 9 images between its ends, and has springs of 1 eV/Å² and the improved tangent. FIRE moves it to 0.3 eV/Å or for 25 steps, and then, with its top image climbing and looser limits for the others, to 0.04 eV/Å or for 80 steps. A band that passes a resting place is split there. A top image that hasn't settled is then moved on its own, by BFGS. A hop is given up if its ends relax to other places, if over 0.12 eV/Å is left on its top image, or if an atom jumps over 2.2 Å between images. In a larger cell BFGS relaxes each form and saddle to 0.01 eV/Å or for 110 steps, with a saddle kept from moving along its unstable mode, or along its band if none is found. It counts as lost there if its fastest atom's distance to one of its 4 nearest neighbours changes by over 0.3 Å. Any band still running 120 minutes into the search is stopped, and so is any relaxation at 180 minutes.", "Fixed settings of the denser bands in PET-MAD: up to 12 hops that still have no saddle, and may decide the easiest path or the barrier that was asked for, get such bands from two starts, and keep the lower. Those have 7 to 35 images between their ends, whatever number the run has set, and springs of 5 eV/Å². FIRE moves them whole for up to 250 steps, and only then do their top images climb, by BFGS. They are given up 220 minutes into the search, and in this potential the search's other two limits on time are 180 minutes longer than usual.", "Fixed settings of DFT's correction of a hop: it takes up to 10 quasi-Newton steps, which start from the potential's force constants and move no atom over 0.2 Å. They end once the next is predicted to change the energy by under 0.02 eV, or 0.06 after the last that is allowed, and that change is added. A saddle whose first forces reach 0.15 eV/Å (rms) is also tested by a step off it, if any step is left."], "caution": "Some of these results are doubtful; see the notes after them.", "structure": {"cell": {"a": 5.496, "b": 4.009, "c": 7.574}, "sites": [["Rh", "4c", 0.0301, 0.25, 0.2034], ["Rh", "4c", 0.1617, 0.25, 0.5695], ["Ge", "4c", 0.2151, 0.25, 0.8951]], "relaxed_in": "r²SCAN", "starting_structure": "a measured one from the Crystallography Open Database"}, "values": {"barrier_in_all_three_directions_eV": 0.97, "hops_calculated_in_DFT": [{"between": "form A and form B", "atoms_move_by_Å": [1.56, 1.09], "saddle_above_the_lowest_form_eV": 0.73}, {"between": "form A and form B", "atoms_move_by_Å": [2.97, 1.73, 1.19], "saddle_above_the_lowest_form_eV": 0.87}, {"between": "form A and form B", "atoms_move_by_Å": [2.48, 1.73, 1.09], "saddle_above_the_lowest_form_eV": 0.97}, {"between": "form A and form B", "atoms_move_by_Å": [1.71, 1.09], "saddle_above_the_lowest_form_eV": 0.97}], "energy_above_the_lowest_form_eV": {"form A": 0.0, "form B": 0.51}, "neighbours_of_the_atom_that_moves_farthest": {"at_the_limiting_saddle": "2 Ge at 2.28 to 2.37 Å and 4 Rh at 2.31 to 2.60 Å", "nearest_other_atom_there": "Rh at 2.83 Å", "nearest_Ge_there_had_they_not_moved": "1.82 to 2.21 Å", "nearest_Ge_when_it_is_on_its_lattice_site": "4 at 2.49 Å"}, "by_the_learned_potential_alone": {"barrier_in_all_three_directions_without_size_correction_eV": null, "energies_along_the_limiting_hop_without_size_correction_eV": [0.0, 0.23, 0.41, 0.6, 0.75, 0.66, 0.63], "limiting_hop_bows_by_Å": 0.5}}, "ground_state": {"method": "r²SCAN", "program": "dft", "energy_above_hull_meV_per_atom": 0, "magnetic_order": "none"}, "notes_on_the_results": {"notes": ["As the potential relaxes it in this supercell, without DFT, the interstitial can rest in several forms. Form A is at (0.46, 0.25, 0.49), with 3 Ge at 2.25 to 2.42 Å and 4 Rh at 2.31 to 2.67 Å. Form B, which is 0.63 eV higher, is a pair of Rh atoms 2.27 Å apart, in place of one on a site of Rh1.", "The barrier isn't corrected for the strain between the defect and its periodic copies, which is often worth 0.1 eV. The potential's correction, from a cell of 288 atoms (16.0 Å), wasn't applied, since its energies shift there against each other by up to 0.26 eV, which is more than strain would explain, so the cell's size may matter more than usual. With the larger cell's energies, the potential's own barrier would go from 0.78 to 0.58 eV. No elastic band was run there, and its forms and saddles were only relaxed again, so one of them may have turned into another.", "On the potential's interstitial and saddle, r²SCAN found forces of 0.17 eV/Å (rms). Relaxing them in r²SCAN moved atoms by up to 0.17 Å. That took 1 step for the interstitial and 2 steps for the saddle.", "Of 40 candidate hops, the potential has a finished band for 23. The search dropped 5 of the 40 beforehand, for lying over about 5 eV halfway or for sliding to another resting place. With no correction for the cell's size, it has the limiting hop's top at 0.75 eV. The lowest hops that this calculation left to the potential are one from form A to form A, in which 2 atoms move together, by 3.20 and 1.52 Å, with its top at 1.56 eV; one from form A to form B, in which 3 atoms move together, by 3.98, 1.73 and 1.09 Å, at 1.75 eV; one from form A to form B, in which 3 atoms move together, by 3.91, 1.95 and 1.09 Å, at 1.88 eV. Those with no finished band include one from form A to form A, in which 2 atoms move, by 3.91 and 1.73 Å, whose roughly relaxed middle lies at 1.34 eV.", "The easiest path, which crosses the crystal along b, takes 0.73 eV, by a calculation that rests partly on structures which only the potential relaxed.", "The potential's own barrier has no value, since the interstitial's forms shift against each other by 0.26 eV between supercells of 48 and 288 atoms. Taken as they stand, its energies give 0.78 eV in this supercell."]}, "run_times": {"this_property": ["The learned potential PET-MAD, relaxations and nudged elastic bands for an interstitial's hops, then single points of the smaller cell in PET-OMat (49 atoms, at least 23 paths, minima and saddles relaxed again with 289 atoms): 2.6 h on 16 vCPUs (AMD EPYC).", "The learned potential PET-MAD, finite-difference Hessian to precondition DFT's steps, 6 runs (49 atoms): 26 to 40 s each on 4 vCPUs, summing to 3.4 min.", "r²SCAN single point, 19 runs (49 atoms, 105 k-points): 80 s to 2.5 min each on 16 vCPUs (AMD EPYC), summing to 37 min.", "Together these used 51 vCPU-hours."]}}